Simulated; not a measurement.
{"formula": "BeO", "space_group": "P6_3mc", "property": "the optical frequencies, with the atoms that move in each", "method": {"name": "lattice dynamics at Γ, starting from the crystal as relaxed in PBEsol", "program": "our DFT code", "run_in": "PBEsol", "as_run": ["Our DFT code calculated the vibrations at Γ by perturbation theory in PBEsol, for the relaxed crystal."], "in_general": "The harmonic frequencies at the zone centre of the primitive cell are calculated in the ground state's own method and magnetic order, for a metal or an insulator. They leave out the longitudinal shift, anharmonicity and the rest of the zone, so they can't show that a crystal is stable. Against 15 or more crystals' measurements, r²SCAN's and HSE06's highest frequency was typically 2 or 3% off, more if soft. Our DFT code gives the force constants, or VASP the forces on displaced atoms, from which our own scripts take them. The scripts impose the crystal's symmetry and the acoustic sum rule, and find the modes."}, "notes": ["Our DFT code calculated the vibrations at Γ by perturbation theory in PBEsol, for the relaxed crystal."], "structure": {"cell": {"a": 2.693, "c": 4.373}, "sites": [["Be", "2b", "1/3", "2/3", 0], ["O", "2b", "1/3", "2/3", 0.3777]], "relaxed_in": "PBEsol", "starting_structure": "a measured one from the Crystallography Open Database"}, "values": {"lowest_optical_vibration_at_Γ_in_cm⁻¹": 324, "highest_vibration_at_Γ_without_the_longitudinal_shift_in_cm⁻¹": 872}, "notes_on_the_results": {"notes": ["Optical vibrations at Γ in cm⁻¹, each with the element that has the largest share of its kinetic energy: 324 (×2, 67% O), 691 (64% Be), 693 (×2, 67% Be), 705 (96% O), 730 (×2, 64% Be), 872 (96% Be). In a polar crystal these are the transverse frequencies.", "Each element's frequency in cm⁻¹, if one of its atoms moved in every primitive cell, all in step, with the other atoms held, as a root mean square over sites and directions: Be 639 and O 503. That leaves out the forces between an atom and its own copies, the nearest 2.7 Å away, so an atom that moved alone could be far faster. The root mean square of all the frequencies at Γ, with the three acoustic ones as zero, is 575 cm⁻¹."]}, "run_times": {"this_calculation": ["Our DFT code, PBEsol DFPT Γ-point phonons with their ground state (4 atoms, 486 k-points): 3 s on 4 vCPUs (Intel Xeon)."]}}